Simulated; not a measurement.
{"formula": "MnZn2Ga", "space_group": "I4/mmm", "property": "optical response and colour of a metal", "method": {"name": "r²SCAN", "program": "dft", "known_error": "In our tests on 21 metals, its reflectance near 633 nm missed the measured one by 4 percentage points in the median, but by 19 to 28 in copper, TiN and AuAl₂, and in an earlier test by 38 in VN."}, "notes": ["The spectrum is that of independent particles, without local fields or spin–orbit coupling. The free electrons' damping isn't calculated, but taken as 0.1 eV. The transitions between bands are smeared by 0.1 eV, and their lifetimes, which would smooth peaks and dips, are left out.", "A reflectance is a flat surface's at normal incidence, and the colour is that of its mirror reflection in daylight. They and ε are means over polarisations. The film is free-standing and has that mean ε, and the sunlight is AM1.5G. The sphere is far smaller than the wavelength, and a value for a range is a mean over photon energy. The dip is the lowest clear local minimum from 390 to 750 nm, and its place is only rough.", "These are the figures of the magnetic order that is given, and can change much with that order. The plasma energy and colour can be far off if the moments are false.", "The lowest plasmon is taken as the first energy at which ε₁ rises through zero with an ε₂ under 2, or under 5 if that zero is sharp. The strongest peak of energy loss can lie far higher. Over 8 eV ε₁ often grazes zero, so the plasmon can be many eV wide, and another zero could have counted. Its energy hasn't been tested against measurement.", "The remaining notes are on the crystal's structure and ground state.", "r²SCAN can give a metal moments that are too large, or that the real one lacks, and can choose the wrong order."], "values": {"unscreened_plasma_energy_of_free_electrons_eV": 6.46, "least_unscreened_plasma_energy_over_polarisations_eV": 6.38, "polarisation_of_plasmon_and_onset": "none, as they are those of the mean ε", "lowest_plasmon_eV": 14.32, "interband_onset_eV": null, "reflectance_percent": {"450 nm": 63, "550 nm": 61, "633 nm": 51, "650 nm": 50}, "permittivity_at_633_nm": {"ε1": 5.8, "ε2": 22}, "dip_in_reflectance": {"wavelength_nm": 670, "reflectance_percent": 49}, "interband_ε2": {"0.5 eV": 80, "0.75 eV": 47, "1 eV": 30, "1.25 eV": 19, "1.5 eV": 14, "2 eV": 23, "3 eV": 17, "5 eV": 8.7}, "colour_CIELAB": {"L*": 82, "a*": -5, "b*": -3, "C*": 6}, "sunlight_absorbed_by_an_opaque_piece_percent": 32, "daylight_through_a_10_nm_film_percent": 15, "width_of_hyperbolic_range_eV": 0.0, "absorption_of_a_small_sphere_in_water_um2_per_um3": {"400 to 700 nm": 11, "700 to 1350 nm": 5.6}, "mean_interband_ε2_from_800_to_2500_nm": 34}, "structure": {"cell": {"a": 3.736, "c": 8.211}, "sites": [["Mn", "2a", 0, 0, 0], ["Zn", "4d", 0, 0.5, 0.25], ["Ga", "2b", 0, 0, 0.5]], "relaxed_in": "r²SCAN", "starting_structure": "a calculated one from the Alexandria database"}, "ground_state": {"method": "r²SCAN", "program": "dft", "energy_above_hull_meV_per_atom": 42, "magnetic_order": "antiferromagnetic"}, "notes_on_the_results": {"notes": ["The free electrons' plasma energy is 6.46 eV (6.5 across c and 6.4 along c). The mean ε₁ first rises through zero at 1.77 eV, but with an ε₂ of 16 that is too damped to count as a plasmon. The lowest zero that is sharp, or has little loss, is the plasmon at 14.32 eV.", "Up to 8 eV, the mean ε₂ of the transitions between bands has a local peak of 29 at 2.2 eV. It is already over 1 at 0.3 eV, the lowest energy that is looked at, so no onset is given. A clear window, in which it stays under 1 just above the plasmon, is looked for only where the plasmon lies under 5 eV.", "Between 0.5 and 5 eV, a small sphere of it in water absorbs with its most prominent peak at 1.69 eV, where its cross-section for each volume is 12 μm² per μm³ and ε is −3.9 + 15i for the polarisation that absorbs most. By 5 eV that cross-section has risen further, to 59. The sphere's plasmon needs ε₁ near −3.5 and a small ε₂.", "The remaining notes are on the crystal's structure and ground state.", "The crystal lies 42 meV per atom above another structure of this formula, one from Alexandria in space group P4/mmm."]}, "run_times": {"this_property": ["r²SCAN single point with independent-particle optics (8 atoms, 768 k-points, 192-point k-mesh for the optics, 100 bands, k·p interpolation between the k-points, spin-polarised): 2.0 min on 4 vCPUs (Intel Xeon)."]}}